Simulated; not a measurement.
{"formula": "SrPt4Sn12", "space_group": "Im-3", "property": "electric field gradients and quadrupole couplings", "method": {"name": "r²SCAN", "program": "dft", "known_error": "These runs use's own PAW data, which differ from the ground state's."}, "notes": ["The gradients are for atoms at rest. Vzz is the tensor's principal value of largest size.", "Spin–orbit coupling is left out, which can move the gradients at and beside Pt and Sn. In our tests it moved some heavy elements' by next to nothing, and Bi's in Bi₂Se₃ by over half.", "We haven't compared a gradient at Pt with measurement, so the known error doesn't cover it.", "The remaining notes are on the crystal's structure and ground state.", "r²SCAN puts grey tin, the reference for Sn, about 0.1 eV per atom too far below white tin, the metal (against the real difference in Mehl et al., arXiv:2010.07168). So a metal's formation energy can be about 0.1 eV too high for each Sn atom, as our fit to measured intermetallics also finds, with a wide scatter. That changes its energy above the hull only where elemental Sn is a competing phase."], "caution": "Some of these results are doubtful; see the notes after them.", "structure": {"cell": {"a": 9.484}, "sites": [["Sr", "2a", 0, 0, 0], ["Pt", "8c", 0.25, 0.25, 0.25], ["Sn", "24g", 0, 0.1586, 0.3451]], "relaxed_in": "r²SCAN", "starting_structure": "a calculated one from the Alexandria database"}, "values": {"sites": {"Sr": {"Vzz_1e21_V_per_m2": 0.0}, "Pt": {"Vzz_1e21_V_per_m2": 4.7, "asymmetry": 0.0, "Vzz_axis": "along ⟨111⟩"}, "Sn": {"Vzz_1e21_V_per_m2": 9.85, "asymmetry": 0.97}}}, "ground_state": {"method": "r²SCAN", "program": "dft", "energy_above_hull_meV_per_atom": 3, "magnetic_order": "none"}, "notes_on_the_results": {"notes": ["Among the atoms of Pt, Vzz lies along 4 different directions.", "By Löwdin's projections in the DFT code, Pt's d orbitals hold 9.05 electrons, and dxy + dx²−y² − (dxz + dyz)/2 − dz² is −0.05, with z along the axis of Vzz. These counts move charge from anions to cations, so they compare only between sites with like neighbours, and to about 0.03 electron. A positive imbalance makes Vzz more positive, but uneven p orbitals, which aren't counted, often outweigh it.", "The gradient at Pt is what is left of large parts that cancel.", "At Sn, a coarser mesh of k-points may change the gradient by up to a quarter, or by 0.04 × 10²¹ V/m² where it is small.", "Where the asymmetry is near 1, Vzz's sign and axis say little."]}, "run_times": {"this_property": ["r²SCAN single point with electric field gradients (17 atoms, 8×8×8 k-mesh): 74 s on 4 vCPUs (Intel Xeon).", "r²SCAN single point with electric field gradients on a coarser k-mesh as a check (17 atoms, 6×6×6 k-mesh): 22 s on 4 vCPUs (Intel Xeon).", "r²SCAN single point (17 atoms, 6×6×6 k-mesh): 46 s on 4 vCPUs (Intel Xeon).", "Together these used 9.5 vCPU-minutes."]}}